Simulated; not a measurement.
{"formula": "LaPdSbO6", "space_group": "P312", "property": "point defect", "of": {"defect": "Zr on La's site"}, "method": {"name": "DD-RSH-CAM supercell at one k-point, with the atoms held where r²SCAN left them after a search in PBEsol, and corrected for its size", "program": "Our DFT code for the hybrid's energies, with VASP 6.6.1 for the search and the defect's orbitals, our DFT code for the band gap and the permittivities, and pydefect 0.10.1 for the correction", "known_error": "Seventeen donors' levels were 0.19 eV from measured ones on average, but the six deeper than 0.1 eV were 0.4 off and the worst 1.7. Those checks against measurement, and any on this hybrid's levels in the notes, took its energies from VASP, and weren't repeated with our DFT code's, which are used here."}, "notes": ["Charges from +1 to −3 were calculated, in a supercell of 72 atoms whose images lie 10.5 Å apart. There, at one mean-value k-point, away from Γ, VASP relaxed 22 defect structures with PBEsol, and then, with r²SCAN, the best at each charge that the defect held. A relaxation stops, often at its first step in the second functional, once it is predicted to gain under 4 meV more in the first or 8 meV in the second, and that gain is counted. One that runs out of steps may have up to 50 meV left. The size correction (after Kumagai and Oba) uses a static permittivity of 12.9 to 15.3 by axis.", "Where Zr has a partly filled d or f shell, its levels are less sure, since its structures and spins come from semilocal functionals, and a hybrid too can misplace such a shell.", "Each charge's spin was chosen at a k-point that splits degenerate levels, and in PBEsol unless another came close there, so a higher one may be the true one. Only the nearest neighbours are listed, so longer bonds may be left out.", "The remaining notes are on the crystal's structure and ground state.", "In our tests on compounds of Rh, Ir, Pd, Pt or Au with oxygen or a halogen, the gap in r²SCAN was typically 30 to 50% narrower than HSE06's, which may itself be too wide."], "caution": "Some of these results are doubtful; see the notes after them.", "structure": {"cell": {"a": 5.232, "c": 5.237}, "sites": [["La", "1a", 0, 0, 0], ["Pd", "1d", "1/3", "2/3", 0.5], ["Sb", "1f", "2/3", "1/3", 0.5], ["O", "6l", 0.3673, 0.0014, 0.7107]], "relaxed_in": "r²SCAN", "starting_structure": "a calculated one, made by putting other elements into a structure from the Materials Project or the Crystallography Open Database and relaxing it with the learned potential PET-OMat"}, "values": {"host_band_gap_eV": 4.88, "stable_charges": null, "transition_levels": [{"charges": "+1/0", "above_valence_band_eV": 2.86, "below_conduction_band_eV": 2.01}, {"charges": "0/-1", "above_valence_band_eV": null, "below_conduction_band_eV": null}, {"charges": "-1/-2", "above_valence_band_eV": null, "below_conduction_band_eV": null}, {"charges": "-2/-3", "above_valence_band_eV": null, "below_conduction_band_eV": null}]}, "ground_state": {"method": "r²SCAN", "program": "our DFT code", "energy_above_hull_meV_per_atom": 0, "magnetic_order": "none"}, "notes_on_the_results": {"notes": ["VASP then ran DD-RSH-CAM on five of the defect's structures and on the perfect cell, with the atoms held. Those are the states that were stable in r²SCAN or might become so, with any other spin that lay lowest in PBEsol but that neither of the two could hold, and the hybrid hasn't tested any other charge. The valence-band top is the perfect cell's highest level, moved by r²SCAN's step from its k-point to the true top, and the gap of 4.9 eV is DD-RSH-CAM's by our DFT code. These values leave out spin–orbit coupling, which narrows the ground state's gap by 0.05 eV. DD-RSH-CAM's share of exact exchange falls from 100% at short range to 20% at long range, which is the inverse of the crystal's electronic permittivity, and is half way between at 0.3 Å. Where a band edge is made of d levels whose shell isn't full, DD-RSH-CAM's gap can be far too wide: by 1 to 3 eV in the monoxides from MnO to NiO (Liu et al., 2020, J. Phys.: Condens. Matter 32, 015502). In our tests it is 0.7 eV too wide in TiO₂, whose shell is empty, and in LiCoO₂, whose cobalt has no moment, it is 6.5 eV where HSE06 gives 4.2. Our DFT code then ran each of VASP's DD-RSH-CAM supercells again, with its own PAW files, starting from VASP's spins, and sought no other spin. The hybrid's energies and forces, the potentials for its size corrections and the perfect cell's levels are all our DFT code's. VASP's runs give only the shapes and heights of the defect's orbitals, which decide whether a state counts, and the atoms' shares of the spin.", "The study in r²SCAN has these doubts. At a charge of −1, but for the move of the conduction-band bottom to HSE06's, electrons are bound hardly more deeply than in the perfect crystal, if at all, and may lie on the host. So that charge isn't counted. Whether a charge more negative than 0 is stable isn't known, since that turns on an energy that this method can't give. The hybrid ran only on its structures, so a level beside a charge of −1 isn't settled here either.", "As the Fermi level rises through the gap, the defect's charge seems to go from +1 to 0, then −1, then −2, then −3. (+1/0) lies 2.86 eV above the valence-band top and 2.01 eV below the conduction-band bottom. (0/−1) isn't settled, and came out 3.04 eV above the valence-band top and 1.83 eV below the conduction-band bottom. (−1/−2) isn't settled, and came out 3.25 eV above the valence-band top and 1.62 eV below the conduction-band bottom. (−2/−3) isn't settled, and came out 3.38 eV above the valence-band top and 1.50 eV below the conduction-band bottom.", "Counting from the valence-band top, the study from r²SCAN's energies, in HSE06's gap of 3.6 eV, has (+1/0) at 2.46 eV; (0/−1) at 2.60 eV; (−1/−2) at 2.77 eV; (−2/−3) at 2.93 eV. That puts (+1/0) 1.09 eV, (0/−1) 0.95 eV, (−1/−2) 0.78 eV and (−2/−3) 0.62 eV below HSE06's conduction-band bottom. Not all of that study's levels are settled. That study's figures are by VASP.", "At a charge of +1, it has 6 O at 2.21 to 2.26 Å, where La had 6 O at 2.44 Å. At a charge of 0, with one unpaired electron and 67% of the atoms' spin on one Pd, it has 6 O at 2.00 to 2.37 Å, where La had 6 O at 2.44 Å. At a charge of −1, with two unpaired electrons and 67% of the atoms' spin on two Pd, it has 6 O at 2.04 to 2.35 Å, where La had 6 O at 2.44 Å. At a charge of −2, with one unpaired electron and 67% of the atoms' spin on three Pd, it has 6 O at 2.05 to 2.36 Å, where La had 6 O at 2.44 Å. At a charge of −3, with four unpaired electrons and 67% of the atoms' spin on four Pd, it has 6 O at 2.07 to 2.38 Å, where La had 6 O at 2.44 Å.", "At a charge of 0, DD-RSH-CAM leaves a force of 0.9 eV/Å, net of any in the perfect cell, on an atom, so that state might gain up to some tenths of an eV by relaxing.", "In r²SCAN another spin lay about as low at a charge of −2. The hybrid may not have been run with that spin, so such a charge may be more stable than it seems here."]}, "run_times": {"this_property": ["Our DFT code, r²SCAN DFPT permittivity and Born charges with their ground state (9 atoms, 5×5×5 k-mesh, further k-points of its own for the field's response): 7 s on 16 vCPUs (AMD EPYC).", "Our DFT code, RPA@r²SCAN dielectric matrix at one q-point with its ground state (9 atoms, 2×2×2 k-mesh, 1,114 empty bands, 150 eV screening cutoff): 14 s on 16 vCPUs (Intel Xeon).", "Our DFT code, DD-RSH-CAM single point (9 atoms, 81 k-points): 19 s on 16 vCPUs (Intel Xeon).", "Our DFT code, DD-RSH-CAM's screened stand-in single point with band energies (9 atoms, 81 k-points, bands at 7 k-points): 57 s on 16 vCPUs (Intel Xeon).", "Our DFT code, r²SCAN single point (9 atoms, 81 k-points): 6 s on 4 vCPUs (AMD EPYC).", "Our DFT code, HSE06 single point with band energies (9 atoms, 81 k-points, bands at 7 k-points): 1.8 min on 16 vCPUs (AMD EPYC).", "Our DFT code, r²SCAN single point with band energies (9 atoms, 6×6×6 k-mesh, bands at 4 k-points): 10 s on 4 vCPUs (AMD EPYC).", "Our DFT code, r²SCAN DFPT Γ-point phonons, permittivity and Born charges with their ground state (9 atoms, 5×5×5 k-mesh, further k-points of its own for the field's response): 99 s on 4 vCPUs (Intel Xeon Platinum 8259CL).", "pydefect, finite-size charge corrections, 33 runs: 2 to 4 s each on 4 vCPUs, summing to 76 s.", "Our DFT code, DD-RSH-CAM single point of a supercell, 6 runs (72 atoms, 1 k-point): from 3.3 min to 18 min (spin-polarised) on 4 vCPUs (Intel Xeon), summing to 56 min.", "Its runs, timed or not, include those on the perfect crystal, and the semilocal search for the defect's structures."]}}